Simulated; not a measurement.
{"formula": "KAl3(SO4)2(OH)6", "space_group": "R-3m", "property": "relaxed structure and ground state", "method": {"name": "optB88-vdW", "program": "VASP 6.6.1", "in_general": "The crystal is relaxed with density functional theory in VASP, a plane-wave PAW code, using optB88-vdW, a nonlocal van der Waals functional, with spin. DFT starts from a learned potential's guess (PET-MAD or PET-OMat) where that lies near the starting structure, and from the starting structure too where the guess goes far. A few collinear magnetic orders are tried wherever a moment survives, and the relaxation keeps the starting symmetry unless such an order lowers it. All this is at 0 K, for perfectly ordered crystals, without zero-point energy, spin–orbit coupling or a Hubbard U. VASP gives the energies, forces and stresses, and our own optimiser moves the atoms and the cell, with the stress corrected for the finite cutoff."}, "structure": {"cell": {"a": 7.026, "c": 17.183}, "sites": [["K", "3a", 0, 0, 0], ["Al", "9d", 0.5, 0, 0.5], ["H", "18h", 0.1362, 0.8638, 0.5538], ["S", "6c", 0, 0, 0.3054], ["O", "6c", 0, 0, 0.3912], ["O", "18h", 0.116, 0.884, 0.7242], ["O", "18h", 0.1262, 0.8738, 0.14]], "relaxed_in": "optB88-vdW", "starting_structure": "a measured one from the Crystallography Open Database", "before_relaxation": {"space_group": "R-3m", "cell": {"a": 7.02, "c": 17.223}, "sites": [["K", "3a", 0, 0, 0], ["Al", "9d", 0.5, 0, 0.5], ["H", "18h", 0.1593, 0.8407, 0.5467], ["S", "6c", 0, 0, 0.3029], ["O", "6c", 0, 0, 0.3871], ["O", "18h", 0.1155, 0.8845, 0.7266], ["O", "18h", 0.1259, 0.8741, 0.1426]]}}, "values": {"volume_Å3_per_atom": 9.42, "density_g_per_cm3": 2.81, "formation_energy_eV_per_atom": -1.98, "band_gap_eV": 5.65, "least_direct_gap_eV": 6.14, "magnetic_order": "none"}, "measured": ["Measured at an unlisted temperature: a = 7.020 Å and c = 17.223 Å (Neues Jahrbuch für Mineralogie, Monatshefte, page 406, 1976; COD 9009284). The relaxed volume is 0.1% smaller. In the measured cell, the relaxed fractional coordinates put every atom but H within 0.08 Å of its measured place, and every H within 0.31 Å. A measured place of H is often rough, above all where it was found with X-rays, which hardly see H and put it too near the atom that it is bonded to."], "notes_on_the_results": {"notes": ["Relaxed KAl₃(SO₄)₂(OH)₆: space group R-3m, 26 atoms in the primitive cell, 9.42 Å³ per atom, 2.81 g/cm³", "Neighbours: K has 12 O (6 at 2.82 and 6 at 2.85 Å) [distorted KO₁₂ icosahedron]. Al has 6 O (4 at 1.89 and 2 at 1.97 Å) [AlO₆ octahedron]. H has 1 O at 0.98 Å, and faces 1 O at 1.91 Å (O–H···O 179°). S has 4 O (1 at 1.47 and 3 at 1.50 Å). O1 has 1 S at 1.47 Å. O2 has 1 S at 1.50 Å, 1 Al at 1.97 Å (S–O–Al 128°) and 1 K at 2.82 Å. O3 has 1 H at 0.98 Å, 2 Al at 1.89 Å (Al–O–Al 137°) and 1 K at 2.85 Å. The shortest K–Al distance is 3.51 Å and Al–Al 3.51 Å.", "DFT ends in this structure both from the starting structure and from a learned potential's guess.", "Formation energy: −1.980 eV per atom, from bcc K (space group Im-3m), fcc Al (space group Fm-3m), H₂ molecules, orthorhombic S₈ (space group Fddd) and O₂ molecules.", "Magnetism: no moments survive from a start with parallel spins.", "Band gap (optB88-vdW): 5.65 eV, indirect, from the zone-boundary point k = (0.5, 0, 0.5) to Γ. The least direct gap is 6.14 eV, at Γ. Here k is in the reciprocal axes of the conventional cell."]}, "run_times": {"this_calculation": ["VASP, optB88-vdW single point, 3 runs (26 atoms): from 57 s (3×3×3 k-mesh, spin-polarised, light settings) to 1.9 min (108 k-points) on 32 vCPUs, summing to 3.8 min.", "The learned potential PET-OMat, finite-difference Hessian to precondition DFT's relaxation, 2 runs (26 atoms): 15 to 19 s each on 4 vCPUs (Intel Xeon).", "VASP, optB88-vdW relaxation, 2 runs (26 atoms): 2.1 min (3×3×3 k-mesh, 3 steps) and 5.0 min (16 k-points, 14 steps) on 32 vCPUs.", "VASP, optB88-vdW single point with band energies (26 atoms, 50 k-points, bands at 41 k-points): 1.9 min on 32 vCPUs (AMD EPYC).", "Together these used 6.8 vCPU-hours."]}}